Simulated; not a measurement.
{"formula": "HfS3", "space_group": "P2_1/m", "property": "point defect", "of": {"defect": "Hf vacancy"}, "method": {"name": "r²SCAN+rVV10 supercell at one k-point, searched from several starting structures in PBEsol, corrected for its size, and set against HSE06's band edges", "program": "VASP 6.6.1, with our DFT code for the band edges and the permittivity, and pydefect 0.10.1 for the correction", "known_error": "This sort of defect wasn't checked systematically, but donors' levels deeper than 0.1 eV were 0.4 eV from measured ones on average, and anion vacancies' 0.6 eV; formation energies were 0.5 eV off for Schottky and Frenkel pairs, nearly all in halides, and a like calculation of neutral oxygen vacancies was 0.8 eV off."}, "notes": ["Charges from +2 to −4 were calculated, in a supercell of 48 atoms whose images lie 9.7 Å apart. There, at one k-point, VASP relaxed 17 defect structures with PBEsol, and then, with r²SCAN+rVV10, the best at each charge that the defect held. A relaxation stops, often at its first step in the second functional, once it is predicted to gain under 4 meV more in the first or 8 meV in the second, and that gain is counted. One that runs out of steps may have up to 50 meV left. The size correction (after Kumagai and Oba) uses a static permittivity of 5.8 to 14.6 by axis.", "Two or more of the vacancy's holes can bond the anions around it in many ways, and the search began from few of those. In our tests on cations' vacancies a wider one lowered some states by over 1 eV, and changed the stable charges of 25 of 38, mostly by adding a positive one low in the gap. So at the charges that hold that many holes the energy may be too high, and a stable charge or a level may be missing or wrong. Whether a charge more positive than 0 is stable isn't known, since that turns on an energy that this method can't give.", "The remaining notes are on the crystal's structure and ground state.", "The gap in r²SCAN+rVV10 is typically 20 to 30% too narrow, by our tests."], "caution": "Some of these results are doubtful; see the notes after them.", "values": {"host_band_gap_eV": 1.97, "stable_charges": null, "transition_levels": [{"charges": "0/-1", "above_valence_band_eV": null, "below_conduction_band_eV": null}, {"charges": "-1/-2", "above_valence_band_eV": 1.33, "below_conduction_band_eV": 0.64}], "formation_energy_with_fermi_level_at_valence_band_top_eV": {"0": null, "-1": 3.89, "-2": 5.22, "-3": 7.36}, "formation_energy_with_fermi_level_in_mid_gap_eV": 2.9, "growth_for_these_energies": {"favours_the_defect": "most", "chemical_potentials_from_elements_at_0_K_eV": {"Hf": -5.57}, "in_equilibrium_with": ["elemental S"]}, "opposite_growth": {"chemical_potentials_from_elements_at_0_K_eV": {"Hf": -5.11}, "in_equilibrium_with": ["solid HfS₂ from the Materials Project"], "adds_to_formation_energy_eV": 0.46}, "unpaired_electrons": {"-1": 1, "-2": 0}, "capture_of_a_carrier": {"charge_before": -2, "captures": "hole", "zero_phonon_line_eV": 1.33, "relaxation_energy_eV": 0.17, "mean_phonon_energy_meV": 33, "huang_rhys_factor": 5.2, "classical_barrier_to_nonradiative_capture_eV": 1.94, "emission_peak_if_radiative_eV": 1.16, "emission_width_at_300_K_eV": 0.24}}, "structure": {"cell": {"a": 5.104, "b": 3.596, "c": 8.987, "beta": 97.43}, "sites": [["Hf", "2e", 0.2149, 0.25, 0.3453], ["S", "2e", 0.0302, 0.25, 0.8277], ["S", "2e", 0.6233, 0.25, 0.8301], ["S", "2e", 0.7377, 0.25, 0.4466]], "relaxed_in": "r²SCAN+rVV10", "starting_structure": "a calculated one from the Materials Project"}, "ground_state": {"method": "r²SCAN+rVV10", "program": "our DFT code", "energy_above_hull_meV_per_atom": 0, "magnetic_order": "none"}, "notes_on_the_results": {"notes": ["Aligned by the mean electrostatic potential, HSE06's valence-band top lies 0.34 eV below r²SCAN+rVV10's, and its conduction-band bottom 0.20 eV above r²SCAN+rVV10's, whose gap is 1.43 eV with the supercell's settings. These values leave out spin–orbit coupling, which hardly changes the ground state's gap. Unless it is said below, a deep level stays put while those edges move, so its depth changes by that edge's shift.", "The level (0/−1) isn't given: a further hole may well be held like the one before it, but this method can't show how deeply. At a charge of +2 the hole has a wide orbital made of the band's own states, so that hole's energy is counted from the valence-band top, and moves with it from r²SCAN to HSE06.", "At a charge of −1, with one unpaired electron and 74% of the atoms' spin on four S, its 8 nearest S (at first 2.58 to 2.71 Å away) move by up to 0.4 Å outwards. At a charge of +2, one S atom nearby moves 1.0 Å away from the site, and then has 1 S at 1.95 Å, while one other S atom moves 0.6 Å towards the site. At a charge of −2, its 8 nearest S (at first 2.58 to 2.71 Å away) move by up to 0.4 Å outwards.", "At a charge of −2 the defect can capture a hole from the valence-band top, which frees 1.33 eV. The atoms then move, by 1.7 amu^½ Å in mass-weighted distance, and give 0.17 eV to phonons, so the emission peaks at 1.16 eV. Of that relaxation, 0.08 eV is the correction for the cell's size, mostly for the ions' polarisation beyond it. The motion and its forces are only those within the cell. By the forces that set off that motion, the phonons' mean energy is 33 meV, and so the Huang–Rhys factor is 5.2. That makes the band 0.18 eV wide at half its height in the cold, and 0.24 eV at 300 K. The two states' parabolas cross 1.9 eV up, which is the classical barrier to capture without light. Any error in HSE06's gap passes into these energies. Stiff modes rule the phonons' mean energy, so the Huang–Rhys factor is a lower bound. In our tests in GaN, this method's emission peaks were 0.15 to 0.9 eV too low.", "These further numbers aren't settled. By r²SCAN+rVV10's own states, at +2, +1, 0, −1, −2, −3 and −4, (0/−1) lies 0.03 eV inside the valence band, and (+2/−1) lies 0.17 eV above the valence-band top. A carrier in a wide orbital is counted from its band edge there, and moves with it from r²SCAN to HSE06. The energy of so spread a hole depends on the cell. At its one k-point, the perfect crystal's highest filled level lies 0.21 eV below the valence-band top.", "These numbers aren't settled, and are only for information. The charges that came out stable are +2, −1 and −2. With the Fermi level at the valence-band top, the formation energy came out at 3.38 eV at a charge of +2, 3.83 eV at +1 and 3.78 eV or less at 0. A bound isn't a run's energy, but that of the next charge with a weakly bound carrier added. Counted from the valence-band top, the runs put the level (+2/−1) at 0.17 eV.", "With the Fermi level at the valence-band top, the formation energy is 10.44 eV at a charge of −4. By these runs that charge is never stable, and in a larger cell the defect may not keep it.", "The size correction reaches 2.3 eV, so the energy at a charge of −3 is less sure. Only the nearest neighbours are listed, so longer bonds may be left out."]}, "run_times": {"this_property": ["Our DFT code, r²SCAN single point, 2 runs (8 atoms): 3 s (60 k-points) and 7 s (252 k-points) on 4 vCPUs (AMD EPYC).", "Our DFT code, r²SCAN single point with band energies, 4 runs (8 atoms): from 4 s (60 k-points, bands at 11 k-points) to 10 s (120 k-points, bands at 4 k-points) on 4 vCPUs, summing to 27 s.", "Our DFT code, HSE06 single point with band energies (8 atoms, 96 k-points, bands at 4 k-points): 96 s on 16 vCPUs (Intel Xeon).", "Our DFT code, r²SCAN DFPT Γ-point phonons, permittivity and Born charges with their ground state (8 atoms, 96 k-points, 640-point k-mesh for the field's response in a reduced basis): 3.9 min on 16 vCPUs (AMD EPYC).", "pydefect, finite-size charge corrections, 22 runs: 2 to 3 s each on 4 vCPUs (Intel Xeon), summing to 46 s.", "Its runs, timed or not, include those on the perfect crystal, and any on an element, but not those behind its hull of competing phases."]}}